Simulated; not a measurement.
{"formula": "Sb2Se3", "space_group": "Pnma", "property": "a dopant's or impurity's charge states, levels and formation energy", "of": {"defect": "V on Sb's site", "site": ["Sb", "4c", 0.3552, 0.25, 0.9615]}, "series": ["Guests on Sb's site in Sb2Se3 (Pnma)", "V on Sb's site in different crystals"], "results": {"r²SCAN+rVV10": {"method": {"name": "r²SCAN+rVV10 supercell at one k-point, searched from several starting structures in PBEsol, corrected for its size, and set against HSE06's band edges, with the energies of the states that are stable or nearly so from a larger supercell of 120 atoms at four k-points", "program": "VASP 6.6.1 for the supercells and the alignment of the band edges, and our DFT code for the host's permittivities, gap in HSE06 and competing phases, with our own scripts for the search, the relaxations and the size correction", "known_error": "As it's run here, against 45 measured levels of 3d metals on a site (19 in Si or Ge), this method was 0.21 eV off on average, or 17% of the gap (101% at worst), and mostly too high, where guessing mid-gap is 24% off. Any that it didn't find in the gap (8) count as at its edge. That missed our pass mark, since it often mistook the change from one guest to another. As it's run here, 30 levels of 3d metals were 0.19 eV from measured ones on average, or 22% of their mean depth, and mostly too high. Any that it didn't find in the gap (1) count as at its edge. The tests of the method as it's run here weren't blind: the calculation, and our rules for which values count, were refined after results on those cases had been seen, though nothing was fitted to them. With earlier builds and no larger supercell, a blind test passed our mark on 28 levels of Ti to Cu, nearly all in tetrahedral semiconductors, whose depths were 0.18 eV from measured ones on average (21% of the mean depth), though both in gaps of over 3.5 eV were 0.8 eV too high. Formation energies were checked only for 8 interstitial 3d metals in Si, and were 0.43 eV (16%) from measured ones on average, and mostly too low.", "formation_energies": "They are VASP's, all lowered by 0.05 eV, which is our DFT code's difference from it on single points at a charge of 0, each with its own elements. That is because VASP's PAW files here are lighter."}, "values": {"host_band_gap_in_HSE06_eV": 1.41, "stable_charges": [2, 1, 0, -1], "further_charges_may_be_stable": true, "transition_levels": [{"charges": "+2/+1", "above_valence_band_eV": 0.28, "below_conduction_band_eV": 1.13}, {"charges": "+1/0", "above_valence_band_eV": 0.58, "below_conduction_band_eV": 0.83}, {"charges": "0/-1", "above_valence_band_eV": 0.83, "below_conduction_band_eV": 0.58}], "formation_energy_with_fermi_level_at_valence_band_top_eV": {"+2": 0.07, "+1": 0.35, "0": 0.93, "-1": 1.76}, "formation_energy_with_fermi_level_in_mid_gap_eV": 0.93, "growth_for_these_energies": {"favours_the_defect": "most", "chemical_potentials_from_elements_at_0_K_eV": {"V": -2.58, "Sb": -0.71}, "in_equilibrium_with": ["solid VSbSe₃ (structure by analogy)"]}, "unpaired_electrons": {"+2": 0, "+1": 1, "0": 2, "-1": 3}}, "bader_charges": {"method": "Bader's partition of r²SCAN+rVV10's density in our DFT code, on VASP's structures and spins, in units of e. They are usually much smaller than formal charges.", "by_the_cell's_charge": {"+2": {"guest": 1.46, "atom_that_it_replaces": 1.0, "nearest_neighbours": [{"element": "Se", "count": 5, "mean_charge": -0.63, "in_the_perfect_crystal": -0.67}]}, "+1": {"guest": 1.42, "atom_that_it_replaces": 1.0, "nearest_neighbours": [{"element": "Se", "count": 5, "mean_charge": -0.68, "in_the_perfect_crystal": -0.67}]}, "0": {"guest": 1.37, "atom_that_it_replaces": 1.0, "nearest_neighbours": [{"element": "Se", "count": 5, "mean_charge": -0.74, "in_the_perfect_crystal": -0.67}]}, "−1": {"guest": 1.22, "atom_that_it_replaces": 1.0, "nearest_neighbours": [{"element": "Se", "count": 5, "mean_charge": -0.78, "in_the_perfect_crystal": -0.67}]}}}, "second_code": {"method": "Our DFT code repeated the stable states in r²SCAN+rVV10 as single points on VASP's structures and spins, with its own PAW files and its own energies of the elements. It then searched each for a lower electronic state, with the spin free and the atoms held. The structures, the band edges, any change in a larger supercell and any hydrogen-like estimate are taken from the first calculation, so those aren't checked.", "levels_above_valence_band": {"(+2/+1)": {"VASP_eV": 0.28, "dft_eV": 0.27, "difference_as_percent_of_the_gap": -1.3}, "(+1/0)": {"VASP_eV": 0.58, "dft_eV": 0.59, "difference_as_percent_of_the_gap": 0.4}, "(0/−1)": {"VASP_eV": 0.83, "dft_eV": 0.84, "difference_as_percent_of_the_gap": 0.6}}, "formation_energy_from_the_elements_in_mid_gap": {"VASP_eV": -0.89, "dft_eV": -0.94, "difference_as_percent": -5.2}, "search_by_charge": {"+2": "It found no state more than 0.05 eV lower.", "+1": "It found no state more than 0.05 eV lower.", "0": "It found no state more than 0.05 eV lower.", "−1": "It found no state more than 0.05 eV lower."}}, "g0w0": {"method": "Our DFT code ran G₀W₀ from r²SCAN, without spin–orbit coupling, on the host's own cell, with a k-mesh of 4×2×2, and on the defect's closed shells, with the supercell's 60 sites and one k-point. A closed shell's quasiparticle gives the level with the atoms held, and our own code corrects that for the cell's size, taking its charge as a point. VASP's energy of the relaxation that follows is added where an electron leaves, and subtracted where one arrives. A level that takes several electrons at once is the mean of its steps. These levels weren't converged in the cell's size or checked against measurements, and a d or f level can depend strongly on the functional from which G₀W₀ starts.", "host's_gap_eV": 1.41, "levels": {"(+2/+1)": {"r²SCAN+rVV10's_level_as_percent_of_HSE06's_gap": 20, "G₀W₀'s_level_above_its_valence_band_eV": 0.47, "as_percent_of_its_gap": 33, "steps": [{"from_charge": 2, "to_charge": 1, "G₀W₀'s_level_with_the_atoms_held_eV": 0.71, "r²SCAN+rVV10's_relaxation_energy_eV": 0.23, "change_in_a_larger_supercell_eV": -0.01}]}}}}, "HSE06": {"method": {"name": "HSE06 supercell at one k-point, with the atoms relaxed from where r²SCAN+rVV10 left them after a search in PBEsol, and corrected for its size, with r²SCAN+rVV10's changes of energy in a larger supercell of 120 atoms at four k-points", "program": "Our DFT code, after the semilocal runs in VASP 6.6.1, with our own scripts for the search, the relaxations and the size correction", "known_error": "As it's run here, against 45 measured levels of 3d metals on a site (19 in Si or Ge), this method was 0.18 eV off on average, or 16% of the gap (101% at worst), where guessing mid-gap is 24% off. Any that it didn't find in the gap (7) count as at its edge. That missed our pass mark, since it often mistook the change from one guest to another. As it's run here, 30 levels of 3d metals were 0.18 eV from measured ones on average, or 21% of their mean depth. Any that it didn't find in the gap (5) count as at its edge. The tests of the method as it's run here weren't blind: the calculation, and our rules for which values count, were refined after results on those cases had been seen, though nothing was fitted to them."}, "values": {"host_band_gap_eV": 1.44, "stable_charges": [1, 0, -1, -2], "transition_levels": [{"charges": "+1/0", "above_valence_band_eV": 0.28, "below_conduction_band_eV": 1.16}, {"charges": "0/-1", "above_valence_band_eV": 0.68, "below_conduction_band_eV": 0.76}, {"charges": "-1/-2", "above_valence_band_eV": 1.4, "below_conduction_band_eV": 0.04}], "capture_of_a_carrier": {"check_of_the_relaxation_energy": {"method": "r²SCAN+rVV10 in VASP, on its own structures, corrected for each cell's size", "in_the_first_supercell_at_one_k_point_eV": 0.39, "in_120_atoms_with_four_k_points_eV": 0.3, "note": "If the defect's level is nearly degenerate, those four can hide a real Jahn–Teller distortion, and that cell's value may itself be too low."}, "charge_before": 0, "captures": "electron", "zero_phonon_line_eV": 0.76, "relaxation_energy_eV": 0.45, "mean_phonon_energy_meV": 22, "huang_rhys_factor": 20.3, "classical_barrier_to_nonradiative_capture_eV": 0.05, "emission_peak_if_radiative_eV": null, "emission_width_at_300_K_eV": null}}}, "DD-RSH-CAM": {"method": {"name": "DD-RSH-CAM supercell at one k-point, with the atoms relaxed from where r²SCAN+rVV10 left them after a search in PBEsol, and also from where the other hybrid did, and corrected for its size, with r²SCAN+rVV10's changes of energy in a larger supercell of 120 atoms at four k-points", "program": "Our DFT code, after the semilocal runs in VASP 6.6.1, with our own scripts for the search, the relaxations and the size correction", "known_error": "As it's run here, against 42 measured levels of 3d metals on a site (19 in Si or Ge), this method was 0.23 eV off on average, or 19% of the gap (89% at worst), where guessing mid-gap is 24% off. Any that it didn't find in the gap (7) count as at its edge. That missed our pass mark, since it often mistook the change from one guest to another. It gave no value for 3 more. As it's run here, 27 levels of 3d metals were 0.44 eV from measured ones on average, or 51% of their mean depth. We count that as a miss. Any that it didn't find in the gap (7) count as at its edge. It gave no value for 3 more, which may be the harder ones. The tests of the method as it's run here weren't blind: the calculation, and our rules for which values count, were refined after results on those cases had been seen, though nothing was fitted to them."}, "values": {"host_band_gap_eV": 1.37, "stable_charges": [0, -1], "transition_levels": [{"charges": "0/-1", "above_valence_band_eV": 0.44, "below_conduction_band_eV": 0.93}], "capture_of_a_carrier": {"check_of_the_relaxation_energy": {"method": "r²SCAN+rVV10 in VASP, on its own structures, corrected for each cell's size", "in_the_first_supercell_at_one_k_point_eV": 0.39, "in_120_atoms_with_four_k_points_eV": 0.3, "note": "If the defect's level is nearly degenerate, those four can hide a real Jahn–Teller distortion, and that cell's value may itself be too low."}, "charge_before": 0, "captures": "electron", "zero_phonon_line_eV": 0.93, "relaxation_energy_eV": 0.44, "mean_phonon_energy_meV": 21, "huang_rhys_factor": 20.8, "classical_barrier_to_nonradiative_capture_eV": 0.13, "emission_peak_if_radiative_eV": 0.49, "emission_width_at_300_K_eV": 0.37}}}}, "formation_energy_from_the_elements_in_mid_gap": {"about": "The guest comes from its element at 0 K, and any atom that it replaces returns to its own, so no compound limits their chemical potentials. The Fermi level is in the middle of HSE06's gap, and each method has its own lowest charge there. The elements have r²SCAN's structures and magnetic orders in each method, but for weak moments and moves worth under 0.05 eV, and any change that r²SCAN found in a larger supercell is added in each. Unless it's noted otherwise, the r²SCAN and rev-vdW-DF2 values are VASP's, shifted by our DFT code's difference from it on single points in r²SCAN. The HSE06 value comes from the same code and supercells as its levels, with no dispersion forces. The rev-vdW-DF2 value comes from single points in VASP on r²SCAN's structures and spins, at each charge within 0.5 eV of the lowest in r²SCAN. HSE06's and rev-vdW-DF2's formation energies haven't been checked against measurements. The charge in mid-gap is 0 in r²SCAN+rVV10, −1 in HSE06, +1 in rev-vdW-DF2. HSE06's value rests on elemental V, and a hybrid is poorly suited to a metal with partly filled d bands.", "r²SCAN+rVV10": {"program": "VASP, shifted towards our DFT code", "charge": 0, "energy_eV": -0.94}, "HSE06": {"program": "our DFT code", "charge": -1, "energy_eV": -1.77, "by_charge_with_fermi_level_at_valence_band_top_eV": {"+1": -2.01, "0": -1.73, "−1": -1.05, "−2": 0.35}}, "rev-vdW-DF2": {"program": "VASP, shifted towards our DFT code", "charge": 1, "energy_eV": -0.34}, "agreement": {"on_the_sign": "they agree", "spread_eV": 1.43, "spread_as_percent_of_the_mean_size": 141}}, "explaining_quantities": {"about": "These are for the first supercell, and the charges that came out stable, except those whose energy is only an estimate. Each functional relaxes from the last one's structure, and stops once it's predicted to gain under 8 meV more (16 in r²SCAN, after its first step), so distances may be a few hundredths of an Å off its own minimum, or still the last one's. One k-point can split bonds that should be equal, by as much as 6% for a soft centre in a narrow gap, and so a splitting of that size doesn't show a real distortion. A guest's move off its site may be false too. Orbitals are Kohn–Sham ones at the supercell's one k-point, which misses the band edges, and count from that functional's own valence-band top with no correction for the cell's charge, so they aren't transition levels. The nearest atoms needn't all be bonded.", "host_band_edges_on_r²SCAN+rVV10's_structure_with_the_mean_potentials_aligned": {"r²SCAN+rVV10": {"valence_band_top_eV": 0.0, "conduction_band_bottom_eV": 1.09}, "HSE06": {"valence_band_top_eV": -0.21, "conduction_band_bottom_eV": 1.21}}, "host_static_permittivity_in_r²SCAN_principal_values": [12.8, 101.4, 108.6], "r²SCAN+rVV10": {"moments_and_shares": "within VASP's atomic spheres", "nearest_atoms_of_the_replaced_atom_Å": {"Se": [2.6, 2.8, 2.81, 2.99, 3.01]}, "by_charge": {"+2": {"nearest_atoms_Å": {"Se": [2.23, 2.45, 2.46, 2.54, 2.55]}, "guest_off_its_site_Å": 0.71, "largest_move_of_a_host_atom_Å": 0.48, "the_cell's_moment_μB": 0, "highest_filled_orbital": {"eV": -0.02, "percent_on_the_guest": 1}, "lowest_empty_orbital": {"eV": 0.54, "percent_on_the_guest": 71}}, "+1": {"nearest_atoms_Å": {"Se": [2.26, 2.52, 2.52, 2.59, 2.59]}, "guest_off_its_site_Å": 0.73, "largest_move_of_a_host_atom_Å": 0.42, "the_cell's_moment_μB": 1, "moment_on_the_guest_μB": 1.37, "highest_filled_orbital": {"eV": 0.0, "percent_on_the_guest": 46}, "lowest_empty_orbital": {"eV": 0.61, "percent_on_the_guest": 66}}, "0": {"nearest_atoms_Å": {"Se": [2.39, 2.6, 2.6, 2.63, 2.63]}, "guest_off_its_site_Å": 0.49, "largest_move_of_a_host_atom_Å": 0.34, "the_cell's_moment_μB": 2, "moment_on_the_guest_μB": 1.96, "highest_filled_orbital": {"eV": 0.22, "percent_on_the_guest": 50}, "lowest_empty_orbital": {"eV": 0.81, "percent_on_the_guest": 75}}, "-1": {"nearest_atoms_Å": {"Se": [2.56, 2.67, 2.67, 2.67, 2.68]}, "guest_off_its_site_Å": 0.23, "largest_move_of_a_host_atom_Å": 0.27, "the_cell's_moment_μB": 3, "moment_on_the_guest_μB": 2.55, "highest_filled_orbital": {"eV": 0.65, "percent_on_the_guest": 77}, "lowest_empty_orbital": {"eV": 1.36, "percent_on_the_guest": 3}}}}, "HSE06": {"moments_and_shares": "Hirshfeld's and Voronoi's, in our DFT code", "nearest_atoms_of_the_replaced_atom_Å": {"Se": [2.58, 2.79, 2.8, 2.97, 2.99]}, "by_charge": {"+1": {"nearest_atoms_Å": {"Se": [2.23, 2.53, 2.53, 2.58, 2.58]}, "guest_off_its_site_Å": 0.72, "largest_move_of_a_host_atom_Å": 0.4, "the_cell's_moment_μB": 1, "moment_on_the_guest_μB": 1.44, "highest_filled_orbital": {"eV": -0.08, "percent_on_the_guest": 0}, "lowest_empty_orbital": {"eV": 1.1, "percent_on_the_guest": 51}}, "0": {"nearest_atoms_Å": {"Se": [2.38, 2.6, 2.61, 2.62, 2.62]}, "guest_off_its_site_Å": 0.45, "largest_move_of_a_host_atom_Å": 0.32, "the_cell's_moment_μB": 2, "moment_on_the_guest_μB": 2.0, "highest_filled_orbital": {"eV": -0.04, "percent_on_the_guest": 8}, "lowest_empty_orbital": {"eV": 1.51, "percent_on_the_guest": 59}}, "-1": {"nearest_atoms_Å": {"Se": [2.56, 2.68, 2.68, 2.68, 2.69]}, "guest_off_its_site_Å": 0.23, "largest_move_of_a_host_atom_Å": 0.25, "the_cell's_moment_μB": 3, "moment_on_the_guest_μB": 2.74, "highest_filled_orbital": {"eV": 0.22, "percent_on_the_guest": 34}, "lowest_empty_orbital": {"eV": 1.8, "percent_on_the_guest": 0}}, "-2": {"nearest_atoms_Å": {"Se": [2.62, 2.67, 2.7, 2.7, 2.72, 2.75]}, "guest_off_its_site_Å": 0.27, "largest_move_of_a_host_atom_Å": 0.9, "the_cell's_moment_μB": 4, "moment_on_the_guest_μB": 2.74, "highest_filled_orbital": {"eV": 0.7, "percent_on_the_guest": 4}, "lowest_empty_orbital": {"eV": 1.68, "percent_on_the_guest": 2}}}}, "DD-RSH-CAM": {"moments_and_shares": "Hirshfeld's and Voronoi's, in our DFT code", "nearest_atoms_of_the_replaced_atom_Å": {"Se": [2.58, 2.79, 2.8, 2.98, 3.0]}, "by_charge": {"0": {"nearest_atoms_Å": {"Se": [2.42, 2.61, 2.62, 2.63, 2.64]}, "guest_off_its_site_Å": 0.44, "largest_move_of_a_host_atom_Å": 0.31, "the_cell's_moment_μB": 2, "moment_on_the_guest_μB": 2.02, "highest_filled_orbital": {"eV": -0.11, "percent_on_the_guest": 1}, "lowest_empty_orbital": {"eV": 1.64, "percent_on_the_guest": 26}}, "-1": {"nearest_atoms_Å": {"Se": [2.6, 2.71, 2.71, 2.71, 2.72]}, "guest_off_its_site_Å": 0.23, "largest_move_of_a_host_atom_Å": 0.22, "the_cell's_moment_μB": 3, "moment_on_the_guest_μB": 2.8, "highest_filled_orbital": {"eV": -0.01, "percent_on_the_guest": 7}, "lowest_empty_orbital": {"eV": 1.72, "percent_on_the_guest": 1}}}}}, "structure": {"host": {"relaxed_in": "r²SCAN+rVV10", "relaxed_by": "our DFT code", "cell": {"a": 12.011, "b": 3.989, "c": 11.609}, "sites": [["Sb", "4c", 0.0304, 0.25, 0.171], ["Sb", "4c", 0.3552, 0.25, 0.9615], ["Se", "4c", 0.0531, 0.25, 0.6286], ["Se", "4c", 0.2104, 0.25, 0.3061], ["Se", "4c", 0.3721, 0.25, 0.5542]], "starting_structure": "a measured one from the Crystallography Open Database"}, "defect_in_r²SCAN+rVV10": {"supercell_vectors_Å": [[0.0, 0.0, -11.609], [0.0, -11.966, 0.0], [-12.011, 0.0, 0.0]], "the_16_nearest_atoms_from_the_guest_by_charge_Å": {"+2": [["Se", 1.96, -0.01, -1.05], ["Se", -1.2, -1.68, -1.32], ["Se", -1.19, 1.68, -1.34], ["Se", 0.36, -1.71, 1.85], ["Se", 0.36, 1.74, 1.83], ["Sb", 2.92, -2.01, 1.19], ["Sb", 2.92, 2.05, 1.16], ["Sb", 0.79, 1.96, -3.24], ["Sb", 0.77, -1.98, -3.27], ["Sb", -0.61, -3.94, 0.24], ["Sb", -0.61, 3.95, 0.24], ["Se", -3.34, 1.97, 1.3], ["Se", -3.37, -2.04, 1.3], ["Se", 1.78, -4.0, -0.82], ["Se", 1.79, 4.02, -0.82], ["Se", -0.48, -0.01, -4.53]], "+1": [["Se", 1.98, 0.0, -1.08], ["Se", -1.26, 1.71, -1.36], ["Se", -1.27, -1.72, -1.34], ["Se", 0.36, 1.76, 1.87], ["Se", 0.36, -1.74, 1.89], ["Sb", 2.88, -2.02, 1.17], ["Sb", 2.89, 2.05, 1.15], ["Sb", 0.74, 1.96, -3.22], ["Sb", 0.73, -1.99, -3.22], ["Sb", -0.66, 3.9, 0.24], ["Sb", -0.68, -3.91, 0.24], ["Se", -3.36, 1.96, 1.31], ["Se", -3.38, -2.05, 1.31], ["Se", 1.73, -4.02, -0.8], ["Se", 1.74, 4.02, -0.8], ["Se", -0.49, -0.02, -4.52]], "0": [["Se", 2.12, -0.01, -1.09], ["Se", -1.16, 1.76, -1.52], ["Se", -1.16, -1.78, -1.49], ["Se", 0.57, 1.79, 1.83], ["Se", 0.58, -1.8, 1.83], ["Sb", 3.04, 1.99, 0.96], ["Sb", 3.05, -1.98, 0.97], ["Sb", 0.91, 1.94, -3.21], ["Sb", 0.91, -1.99, -3.21], ["Se", -3.16, 1.92, 1.22], ["Sb", -0.48, 3.88, 0.13], ["Sb", -0.47, -3.91, 0.13], ["Se", -3.18, -2.07, 1.23], ["Se", 1.91, 4.0, -0.92], ["Se", 1.91, -4.03, -0.92], ["Se", -0.25, -0.03, -4.61]], "-1": [["Se", 2.29, 0.0, -1.14], ["Se", -0.96, -1.85, -1.66], ["Se", 0.85, -1.86, 1.72], ["Se", -0.96, 1.84, -1.68], ["Se", 0.85, 1.87, 1.72], ["Se", -2.92, 1.91, 1.07], ["Se", -2.95, -2.07, 1.08], ["Sb", 3.27, -1.94, 0.7], ["Sb", 3.26, 1.96, 0.69], ["Sb", -0.24, 3.89, -0.01], ["Sb", -0.25, -3.91, -0.01], ["Sb", 1.11, 1.95, -3.33], ["Sb", 1.1, -2.0, -3.33], ["Se", -1.98, -0.04, 3.99], ["Sb", 1.95, 0.02, 4.22], ["Se", 2.12, -4.01, -1.09]]}}}, "notes": {"on all the methods": ["Charges from +2 to −2 were calculated, in a supercell of 60 atoms whose images lie 11.6 Å apart. There, at one mean-value k-point, away from Γ, VASP relaxed 144 defect structures with PBEsol, and then, with r²SCAN+rVV10, the best at each charge that the defect held. A relaxation stops, often at its first step in the second functional, once it is predicted to gain under 4 meV more in the first or 8 meV in the second (16 after its first step), and that gain is counted. One that runs out of steps may have up to 50 meV left. The size correction (after Kumagai and Oba) uses a static permittivity of 13 to 109 by axis. Of the structures in PBEsol, 36 began from random distortions on the reported site, at charges of +2, +1, 0, −1 and −2, and five of these came to no usable end. Where PBEsol left other forms near the best there, the lowest few were relaxed in r²SCAN+rVV10 too. Last, six in PBEsol began from the best structure of a nearby charge. That stage found no clearly lower state that is counted. Since the first supercell's size can decide between close structures, two more of them, at a charge of 0, were relaxed in r²SCAN+rVV10 in a larger one too. No clearly lower state came of that. Each of two sites of Sb had its own search through the charges. The numbers here are for the site Sb2, on which the defect costs least in r²SCAN+rVV10, to within 0.05 eV, at a charge of 0.", "The levels on the other site are only for information, and are from r²SCAN+rVV10's energies in the first supercell, counted from HSE06's valence-band top. On Sb1 it costs 0.14 eV more in mid-gap, and has (+2/+1) at 0.36 eV; (+1/0) at 0.49 eV; (0/−1) at 0.64 eV; (−1/−3) at 1.15 eV.", "Only the nearest neighbours are listed, so longer bonds may be left out.", "An element's sites are numbered in the order in which the structure lists them.", "Every value leaves out spin–orbit coupling, which in r²SCAN+rVV10 narrows the host's gap by 0.09 eV (8%).", "The host was relaxed with its symmetry kept. On a coarser k-mesh that both codes took, VASP's gap with the supercell's PAW files differs from our DFT code's in HSE06 by −0.030 eV (−2.1%), and in DD-RSH-CAM by −0.054 eV (−4.0%). The conduction-band bottom is set by our DFT code's gap, so depths below it from VASP's cells would change by as much against VASP's own.", "DD-RSH-CAM's share of exact exchange comes from the electronic permittivity in r²SCAN, and wasn't made self-consistent. Fitted to the screening in the random-phase approximation on r²SCAN's bands, its inverse range is 1.19 Å⁻¹.", "The search can still miss a lower structure. In 91 settled defects of a random sample, twelve further random starting structures at each charge that they held lowered the least energy at some Fermi level by over 0.1 eV in 11, in r²SCAN's first supercell. The median of those falls was 0.4 eV (17% of the gap), and the largest 1.9 eV. Counting unstable charges too, 27 of 424 states fell by over 0.1 eV. This record's values include no such further random structures.", "To scale any error here, 0.1 eV is 7.1% of this crystal's gap in HSE06. The tests and other runs of ours that the methods' notes cite mostly used earlier builds of the programs."], "on r²SCAN+rVV10": ["Aligned by the mean electrostatic potential, HSE06's valence-band top lies 0.21 eV below r²SCAN+rVV10's, and its conduction-band bottom 0.12 eV above r²SCAN+rVV10's, whose gap is 1.09 eV with the supercell's settings. Unless it is said below, a deep level stays put while those edges move, so its depth changes by that edge's shift.", "With r²SCAN+rVV10, VASP also relaxed the states that are stable or nearly so in a larger supercell, of 120 atoms whose images lie 16.7 Å apart, and corrected them likewise. That changed their energies by −0.08 eV at +2, −0.09 eV at +1, −0.03 eV at 0 and +0.01 eV at −1. In that cell they and the perfect crystal were last relaxed with four k-points in place of one, which by itself changed their energies by up to 0.03 eV. The results include those changes, while the structures and the relaxation that follows a capture are the first cell's. Any other charge takes the change of the nearest one that was repeated. Counting from the valence-band top, the first cell alone gave (+2/+1) at 0.29 eV; (+1/0) at 0.52 eV; (0/−1) at 0.79 eV.", "At a charge of +2, it has 5 Se at 2.23 to 2.55 Å, where Sb had 5 Se at 2.60 to 2.99 Å, and lies 0.7 Å off the site. At a charge of +1, with one unpaired electron and 75% of the atoms' spin on one V, it has 5 Se at 2.26 to 2.59 Å, where Sb had 5 Se at 2.60 to 2.99 Å, and lies 0.7 Å off the site. At a charge of 0, with two unpaired electrons and 87% of the atoms' spin on one V, it has 5 Se at 2.39 to 2.63 Å, where Sb had 5 Se at 2.60 to 2.99 Å, and lies 0.5 Å off the site. At a charge of −1, with three unpaired electrons and 90% of the atoms' spin on one V, it has 5 Se at 2.56 to 2.68 Å, where Sb had 5 Se at 2.60 to 2.99 Å.", "At a charge of −1 the defect can capture a hole from the valence-band top, which frees 0.83 eV. The atoms then move, by 4.3 amu^½ Å in mass-weighted distance, and give 0.20 eV to phonons, so the emission peaks at 0.63 eV. Of that relaxation, 0.10 eV is the correction for the cell's size, mostly for the ions' polarisation beyond it. The motion and its forces are only those within the cell. By the forces that set off that motion, the phonons' mean energy is 21 meV, and so the Huang–Rhys factor is 9.3. That makes the band 0.15 eV wide at half its height in the cold, and 0.25 eV at 300 K. The two states' parabolas cross 0.50 eV up, which is the classical barrier to capture without light. Any error in HSE06's gap passes into these energies. Stiff modes rule the phonons' mean energy, so the Huang–Rhys factor is a lower bound. This isn't the light of a transition within V's own d or f shells, which wasn't calculated. In our tests of an earlier version of this method in GaN, emission peaks were 0.15 to 0.9 eV too low, or 4 to 26% of its gap.", "At a charge of +2 and −1 at least one starting structure didn't settle, or moved atoms too far out for this cell, and is left out. Where V has a partly filled d or f shell, its levels are less sure, since r²SCAN misplaces such a shell. That near the valence-band top, and at so high a charge, (+2/+1) may not lie in the gap at all, given the error of the correction for the cell's size.", "These further numbers aren't settled. A state at a charge of −2 isn't counted, since a carrier is too loosely held for this method to be trusted on its energy. If it is counted, then by r²SCAN+rVV10's own states, at +2, +1, 0, −1 and −2, (−1/−2) lies 0.01 eV below the conduction-band bottom. A carrier in a wide orbital is counted from its band edge there, and moves with it from r²SCAN to HSE06. The energy of so spread an electron depends on the cell. At its one k-point, the perfect crystal's lowest empty level lies 0.26 eV above the conduction-band bottom.", "The chemical potentials rest on energies at 0 K in r²SCAN+rVV10, by our DFT code, of the elements, the host and any competing phases, each relaxed within its symmetry and searched for lower magnetic states in small cells. Those phases were picked from lists of known and predicted crystals by earlier calculations and learned potentials' estimates, so one may have been missed. Unmeasured cells that seem to be only the host with a little of the guest weren't counted.", "The formation energy depends only on the difference between the two chemical potentials, and other pairs may give the same.", "The potentials depend on a compound of which our lists have no measured structure. If it isn't really so stable, the defect would usually cost less."], "on HSE06": ["Our DFT code then relaxed the perfect cell and five of the defect's structures in HSE06, on the same lattice but without dispersion forces. The perfect cell's atoms moved by up to 0.03 Å, which gained 0.14 eV, and the defect's structures were given the same moves beforehand. The valence-band top and the gap of 1.44 eV are HSE06's by our DFT code for the crystal's own cell, whose atoms were relaxed likewise, but on a k-mesh and with its symmetry kept. That widened the gap by 0.03 eV.", "At each structure's end our DFT code searched for a lower electronic state, with the net spin free. The atoms were held in that search, so it can miss a state that is lower only once they have moved. For the states that count it found none more than 0.03 eV lower.", "With r²SCAN+rVV10, VASP also relaxed the states that are stable or nearly so in a larger supercell, of 120 atoms whose images lie 16.7 Å apart, and corrected them likewise. That changed their energies by −0.08 eV at +2, −0.09 eV at +1, −0.03 eV at 0 and +0.01 eV at −1. In that cell they and the perfect crystal were last relaxed with four k-points in place of one, which by itself changed their energies by up to 0.03 eV. HSE06 wasn't run in that cell, and its energies at those charges are given the same changes. Any other charge takes the change of the nearest one that was repeated.", "As the Fermi level rises through the gap, the defect's charge goes from +1 to 0, then −1, then −2. (+1/0) lies 0.28 eV above the valence-band top and 1.16 eV below the conduction-band bottom. (0/−1) lies 0.68 eV above the valence-band top and 0.76 eV below the conduction-band bottom. (−1/−2) lies 1.40 eV above the valence-band top and 0.04 eV below the conduction-band bottom.", "Counting from the valence-band top, the study from r²SCAN+rVV10's energies, in HSE06's gap of 1.41 eV on r²SCAN's structure, has (+2/+1) at 0.28 eV; (+1/0) at 0.58 eV; (0/−1) at 0.83 eV.", "At a charge of +1, with one unpaired electron and 73% of the atoms' spin on one V, it has 5 Se at 2.23 to 2.58 Å, where Sb had 5 Se at 2.57 to 2.98 Å, and lies 0.7 Å off the site. At a charge of 0, with two unpaired electrons and 92% of the atoms' spin on one V, it has 5 Se at 2.38 to 2.62 Å, where Sb had 5 Se at 2.57 to 2.98 Å, and lies 0.5 Å off the site. At a charge of −1, with three unpaired electrons and 91% of the atoms' spin on one V, it has 5 Se at 2.56 to 2.69 Å, where Sb had 5 Se at 2.57 to 2.98 Å. At a charge of −2, with four unpaired electrons and 68% of the atoms' spin on one V, it has 6 Se at 2.62 to 2.75 Å, where Sb had 5 Se at 2.57 to 2.98 Å, and lies 0.3 Å off the site, and one Se atom has moved 0.9 Å towards the defect's site.", "The defect's own relaxation in HSE06 gained 0.02 eV at +2, 0.02 eV at +1, 0.02 eV at 0, 0.04 eV at −1 and 0.06 eV at −2.", "At a charge of 0 the defect can capture an electron from the conduction-band bottom, which frees 0.76 eV. The atoms then move, by 4.4 amu^½ Å in mass-weighted distance, and give 0.45 eV to phonons, so the emission peaks at 0.31 eV. Of that relaxation, 0.10 eV is the correction for the cell's size, mostly for the ions' polarisation beyond it. The motion and its forces are only those within the cell. By the forces that set off that motion, the phonons' mean energy is 22 meV, and so the Huang–Rhys factor is 20. That makes the band 0.24 eV wide at half its height in the cold, and 0.37 eV at 300 K. The two states' parabolas cross 0.05 eV up, which is the classical barrier to capture without light. Any error in HSE06's gap passes into these energies. Stiff modes rule the phonons' mean energy, so the Huang–Rhys factor is a lower bound. This isn't the light of a transition within V's own d or f shells, which wasn't calculated. By these energies so much of what the capture frees goes to phonons that it would hardly give light, so its peak and width are only for information. This hybrid's light, as it's calculated here, wasn't checked against measurement.", "At a charge of +2 and −1 at least one starting structure didn't settle, or moved atoms too far out for this cell, and is left out. Where V has a partly filled d or f shell, its levels are less sure, since its starting structures and spins come from semilocal functionals, and a hybrid too can misplace such a shell. That near the conduction-band bottom, and at so high a charge, (−1/−2) may not lie in the gap at all, given the error of the correction for the cell's size."], "on DD-RSH-CAM": ["Our DFT code then relaxed the perfect cell and six of the defect's structures in DD-RSH-CAM, on the same lattice but without dispersion forces. The perfect cell's atoms moved by up to 0.03 Å, which gained 0.07 eV, and the defect's structures were given the same moves beforehand. The valence-band top and the gap of 1.37 eV are DD-RSH-CAM's by our DFT code for the crystal's own cell, whose atoms were relaxed likewise, but on a k-mesh and with its symmetry kept. That widened the gap by 0.02 eV. DD-RSH-CAM's share of exact exchange falls from 100% at short range to 7% at long range, which is the inverse of the crystal's electronic permittivity, and is half way between at 0.4 Å.", "At each structure's end our DFT code searched for a lower electronic state, with the net spin free. The atoms were held in that search, so it can miss a state that is lower only once they have moved. At a charge of +2 it found a state 0.37 eV lower, with a net moment of 0.0 μB, which isn't counted, since a carrier is in a band or a wide orbital there, which gains too much by exchange with itself in so small a cell.", "At a charge of +1 the defect was also relaxed from the structure and spin that it has in HSE06, which gave no clearly lower state that it holds tightly.", "With r²SCAN+rVV10, VASP also relaxed the states that are stable or nearly so in a larger supercell, of 120 atoms whose images lie 16.7 Å apart, and corrected them likewise. That changed their energies by −0.08 eV at +2, −0.09 eV at +1, −0.03 eV at 0 and +0.01 eV at −1. In that cell they and the perfect crystal were last relaxed with four k-points in place of one, which by itself changed their energies by up to 0.03 eV. DD-RSH-CAM wasn't run in that cell, and its energies at those charges are given the same changes. Any other charge takes the change of the nearest one that was repeated.", "As the Fermi level rises through the gap, the defect's charge goes from 0 to −1. (0/−1) lies 0.44 eV above the valence-band top and 0.93 eV below the conduction-band bottom. No positive state was found to be stable in the gap (though the crossing (+2/0) lies only 0.43 eV inside the valence band).", "Counting from the valence-band top, the study from r²SCAN+rVV10's energies, in HSE06's gap of 1.4 eV, has (+2/+1) at 0.28 eV; (+1/0) at 0.58 eV; (0/−1) at 0.83 eV. That puts (+2/+1) 1.13 eV, (+1/0) 0.83 eV and (0/−1) 0.59 eV below HSE06's conduction-band bottom.", "At a charge of 0, with two unpaired electrons and 93% of the atoms' spin on one V, it has 5 Se at 2.42 to 2.64 Å, where Sb had 5 Se at 2.57 to 2.98 Å, and lies 0.4 Å off the site. At a charge of −1, with three unpaired electrons and 93% of the atoms' spin on one V, it has 5 Se at 2.60 to 2.72 Å, where Sb had 5 Se at 2.57 to 2.98 Å.", "In DD-RSH-CAM some of the charge is in a band at a charge of +1, so that state is left out.", "The defect's own relaxation in DD-RSH-CAM gained 0.02 eV at +2, 0.04 eV at 0, 0.06 eV at −1 and 0.07 eV at −2.", "At a charge of 0 the defect can capture an electron from the conduction-band bottom, which frees 0.93 eV. The atoms then move, by 4.3 amu^½ Å in mass-weighted distance, and give 0.44 eV to phonons, so the emission peaks at 0.49 eV. Of that relaxation, 0.11 eV is the correction for the cell's size, mostly for the ions' polarisation beyond it. The motion and its forces are only those within the cell. By the forces that set off that motion, the phonons' mean energy is 21 meV, and so the Huang–Rhys factor is 21. That makes the band 0.23 eV wide at half its height in the cold, and 0.37 eV at 300 K. The two states' parabolas cross 0.13 eV up, which is the classical barrier to capture without light. Any error in DD-RSH-CAM's gap passes into these energies. Stiff modes rule the phonons' mean energy, so the Huang–Rhys factor is a lower bound. This isn't the light of a transition within V's own d or f shells, which wasn't calculated. This hybrid's light, as it's calculated here, wasn't checked against measurement.", "At a charge of +2 and −1 at least one starting structure didn't settle, or moved atoms too far out for this cell, and is left out. Where V has a partly filled d or f shell, its levels are less sure, since its starting structures and spins come from semilocal functionals, and a hybrid too can misplace such a shell.", "These further numbers aren't settled. A state at a charge of +1 isn't counted, since some of the charge is in a band. If it is counted, then by DD-RSH-CAM's own states, at +2, +1, 0, −1 and −2, (+1/0) lies 0.08 eV above the valence-band top. The energy of so spread a hole depends on the cell. At its one k-point, the perfect crystal's highest filled level lies 0.12 eV below the valence-band top, and the hole gains up to 0.11 eV by exchange with itself."]}, "run_times": ["HSE06 single point, with a search for lower states, in our DFT code, 2 runs (60 atoms): 369 to 1,687 s each on 8 vCPUs (Intel Xeon).", "HSE06 relaxation, with a search for lower states, in our DFT code, 6 runs (60 atoms): 395 to 5,799 s each on 8 vCPUs (AMD EPYC, Intel Xeon).", "HSE06 band edges of the host in our DFT code, 2 runs (20 atoms): 41 to 64 s each on 16 vCPUs (AMD EPYC, Intel Xeon).", "HSE06 relaxation of the host's own cell in our DFT code (20 atoms): 90 s on 8 vCPUs (AMD EPYC).", "DD-RSH-CAM single point, with a search for lower states, in our DFT code, 2 runs (60 atoms): 601 to 1,598 s each on 8 vCPUs (AMD EPYC, Intel Xeon).", "DD-RSH-CAM relaxation, with a search for lower states, in our DFT code, 7 runs (60 atoms): 618 to 13,151 s each on 8 vCPUs (AMD EPYC, Intel Xeon).", "DD-RSH-CAM band edges of the host in our DFT code, 2 runs (20 atoms): 62 to 90 s each on 16 vCPUs (AMD EPYC, Intel Xeon).", "DD-RSH-CAM relaxation of the host's own cell in our DFT code (20 atoms): 147 s on 8 vCPUs (AMD EPYC).", "HSE06 single point of a reference in our DFT code, 2 runs (1 to 2 atoms): 14 to 64 s each on 8 vCPUs (AMD EPYC, Intel Xeon).", "r²SCAN+rVV10 single point, with a search for lower states, in our DFT code, 5 runs (60 atoms): 104 to 479 s each on 8 vCPUs (AMD EPYC, Intel Xeon).", "r²SCAN+rVV10 single point of a reference in our DFT code, 2 runs (1 to 2 atoms): 3 to 10 s each on 8 vCPUs (AMD EPYC).", "G₀W₀ of the host in our DFT code (20 atoms): 87 s on 16 vCPUs (Intel Xeon).", "G₀W₀ of a doped supercell in our DFT code (60 atoms): 399 s on 16 vCPUs (Intel Xeon)."]}